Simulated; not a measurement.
{"formula": "NdAu2Ge2", "space_group": "I4/mmm", "property": "surface energy and work function", "of": {"face": "(0 0 1)", "termination": "half a plane of Au, with Ge at 1.41 Å beneath it as cut"}, "method": {"name": "r²SCAN on a slab", "program": "our DFT code", "known_error": "In our r²SCAN tests, work functions were 0.2 eV too low on average and up to 0.7 (37 faces of 16 crystals), and five elements' mean surface energies within 21% of measurement; compounds' are untested."}, "notes": ["The surface stress is rough: in our test on one face of a metal, it went from 0.8 to 1.9 N/m with the mesh and the thickness.", "The cut leaves half of one plane on each side, and a face that ends in a whole plane can have very different values.", "The cut breaks 20.6 Au–Ge (2.61 Å), 20.6 Nd–Au (3.43 Å) and 10.3 Au–Au (3.11 Å) bonds per nm², for the two new faces together.", "The slab is bare and stoichiometric. A learned potential (PET-OMat) chose its cut and starting positions, from which r²SCAN relaxed it. A reconstruction may have been missed, and no other thickness was tried.", "The values leave out spin–orbit coupling.", "The remaining notes are on the crystal's structure and ground state.", "Nd is calculated as trivalent, with its 4f electrons held in the core, so their moment and levels are left out. Its PAW file is pslibrary's, regenerated with an added f projector that was set by agreement with VASP.", "The ground state's values with spin–orbit coupling are our DFT code's without it, plus the changes that VASP finds in r²SCAN, since our DFT code can't add it with our PAW files that hold 4f electrons in the core."], "values": {"surface_energy_J_per_m2": 0.71, "work_function_eV": 4.51, "tensile_surface_stress_averaged_over_directions_N_per_m": 0.9, "outer_atoms_move_out_from_slab_middle_A": {"Au": -0.69}}, "structure": {"cell": {"a": 4.401, "c": 10.515}, "sites": [["Nd", "2a", 0, 0, 0], ["Au", "4d", 0, 0.5, 0.25], ["Ge", "4e", 0, 0, 0.3841]], "relaxed_in": "r²SCAN", "starting_structure": "a calculated one from the Materials Project", "slab": {"atoms": 30, "thickness_A": 15.8, "surface_cell": {"a": 6.22, "b": 6.22, "gamma": 90.0}}}, "ground_state": {"method": "r²SCAN", "program": "our DFT code", "energy_above_hull_meV_per_atom": 10, "magnetic_order_without_4f_moments": "none"}, "run_times": {"this_property": ["The learned potential PET-OMat, first guess at the structure, which DFT may not use (5 atoms): 13 s on 4 vCPUs (AMD EPYC).", "The learned potential PET-OMat, screening and relaxations of candidate slabs, 3 runs (at most 112 atoms): from 39 s (1 face) to 3.5 min (12 faces) on 16 vCPUs, summing to 5.0 min.", "Our DFT code, r²SCAN relaxation in a fixed cell, 4 runs (cell with vacuum): from 35 s (30 atoms, 36 k-points, 6 steps) to 1.9 min (30 atoms, 45 k-points, 6 steps) on 16 vCPUs, summing to 3.9 min.", "Our DFT code, r²SCAN single point, 3 runs: from 86 s (5 atoms, 2,704 k-points) to 6.8 min (30 atoms, 91 k-points, cell with vacuum) on 4 vCPUs (Intel Xeon), summing to 10 min.", "Our DFT code, r²SCAN single point, 5 runs: from 15 s (10 atoms, 1,053 k-points) to 72 s (40 atoms, 65 k-points, cell with vacuum) on 16 vCPUs, summing to 4.2 min.", "Together these used 4.2 vCPU-hours.", "These runs were for 4 cuts of its faces together."]}}